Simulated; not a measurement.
{"formula": "KCeI4", "space_group": "C2/m", "property": "magnetic ground state among collinear orders", "method": {"name": "r²SCAN+rVV10", "program": "dft", "known_error": "On compounds of Ce, Yb and the actinides in our tests, it told rightly whether a magnet has a net moment or is an antiferromagnet in 29 of 41, and gave moments to 30 of 43 that have no magnetic order. Its competing phases and elements may have used any of our builds. Put on one zero, their energies agreed within 0.13 meV per atom in nine of ten, but about one magnetic run in fifty ended in another state."}, "notes": ["The moments are spins alone, and a site's is that within a sphere whose radius is about 0.4 of its atom's shortest bond.", "The values with spin–orbit coupling rest on a further run, with no atom moved and the spins started along c. All the others leave it out. A small change in Ce's spin doesn't show that the coupling matters little.", "r²SCAN leaves the 4f electron of trivalent Ce at the Fermi level, which can make an insulator a metal. A partly filled 4f shell has several states in r²SCAN, and a calculation can end in one that is up to 0.1 eV per atom above the lowest.", "The moment on Ce is the spin alone, without the orbital moment, which opposes the spin and is usually larger."], "caution": "Some of these results are doubtful; see the notes after them.", "values": {"magnetic_order": "antiferromagnetic", "kind_of_order_is_decided_in_this_method": false, "net_moment_μB_per_formula_unit": 0.0, "site_moments_μB": {"Ce": [1.04, -1.04]}, "with_spin_orbit": {"sizes_of_spin_moments_μB": {"Ce": 1.03}}, "without_it_on_the_same_k_points": {"sizes_of_spin_moments_μB": {"Ce": 1.04}}, "list_of_orders_from_another_structure_or_filling": null}, "structure": {"cell": {"a": 13.994, "b": 4.705, "c": 8.622, "beta": 102.76}, "sites": [["K", "2a", 0, 0, 0], ["Ce", "2d", 0, 0.5, 0.5], ["I", "4i", 0.1283, 0, 0.3998], ["I", "4i", 0.3679, 0, 0.1614]], "relaxed_in": "r²SCAN+rVV10", "starting_structure": "a calculated one from the Alexandria database"}, "ground_state": {"method": "r²SCAN+rVV10", "program": "dft", "energy_above_hull_meV_per_atom": 65}, "notes_on_the_results": {"notes": ["The magnetic order is undecided, since the lowest states are too close to rank with confidence. One of them has a net moment of 1.0 μB per formula unit, and the values are for another. Spins are opposed in all of the Ce–Ce pairs at 4.70 Å. The spins form alternating (110) layers, 4.4 Å apart.", "This is the lowest state found from 11 collinear starts. The comparison of the orders puts this state 0.2 meV per Ce below parallel spins.", "Parallel spins gain 52 meV per Ce in a state that another run of the search reached, and that their final run lacks. The comparison of the orders is with that run, which has 48% of this state's k-points and is from another build of the DFT code. Such a coarse mesh can put its energy several meV per magnetic atom off. So the difference isn't counted as a coupling of the spins, and parallel ones may lie lower still. Much of that gain may come from another filling of the f orbitals.", "Beside the open 4f shell of trivalent Ce, the gap in r²SCAN+rVV10 usually opens at the 4f levels, and one of this size was typically a third of HSE06's in our tests."]}}